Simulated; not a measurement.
{"formula": "Na2Ga2GeS6", "space_group": "Fdd2", "property": "relaxed structure and ground state", "method": {"name": "PBEsol", "program": "dft", "in_general": "The crystal is relaxed with density functional theory in a plane-wave PAW code, using PBEsol, a GGA functional, with spin. DFT starts from a learned potential's guess (PET-MAD or PET-OMat) where that lies near the starting structure, and from the starting structure too where the guess goes far. A few collinear magnetic orders are tried wherever a moment survives, and the relaxation keeps the starting symmetry unless such an order lowers it. All this is at 0 K, for perfectly ordered crystals, without zero-point energy, spin–orbit coupling, a Hubbard U or long-range dispersion forces."}, "structure": {"cell": {"a": 12.529, "b": 22.442, "c": 7.313}, "sites": [["Na", "16b", 0.0844, 0.2045, 0], ["Ga", "16b", 0.1093, 0.1169, 0.5354], ["Ge", "8a", 0, 0, 0.251], ["S", "16b", 0.0468, 0.4235, 0.5771], ["S", "16b", 0.0646, 0.3601, 0.0673], ["S", "16b", 0.1098, 0.2722, 0.6753]], "relaxed_in": "PBEsol", "starting_structure": "a measured one from the Crystallography Open Database", "before_relaxation": {"space_group": "Fdd2", "cell": {"a": 12.405, "b": 22.73, "c": 7.274}, "sites": [["Na", "16b", 0.0814, 0.2052, 0], ["Ga", "16b", 0.1151, 0.1153, 0.5307], ["Ge", "8a", 0, 0, 0.259], ["S", "16b", 0.0478, 0.4241, 0.5792], ["S", "16b", 0.0608, 0.3635, 0.0667], ["S", "16b", 0.1069, 0.2725, 0.6837]]}}, "values": {"volume_Å3_per_atom": 23.37, "density_g_per_cm3": 2.91, "formation_energy_eV_per_atom": -0.825, "band_gap_eV": 2.66, "least_direct_gap_eV": 2.66, "magnetic_order": "none"}, "measured": ["Measured at an unlisted temperature: a = 12.405 Å, b = 22.730 Å and c = 7.274 Å (Yohannan and Vidyasagar, Journal of Solid State Chemistry, 2016; COD 1561497). The relaxed volume is 0.2% larger. In the measured cell, the relaxed fractional coordinates put every atom within 0.10 Å of its measured place."], "notes_on_the_results": {"notes": ["Relaxed Na₂Ga₂GeS₆: space group Fdd2, 22 atoms in the primitive cell, 23.37 Å³ per atom, 2.91 g/cm³", "Neighbours: Na has 6 S (4 at 2.80 to 2.90 and 2 at 3.36 to 3.53 Å) [1 more S at 3.95 Å]. Ga has 4 S at 2.25 to 2.31 Å [GaS₄ tetrahedron, angles 101 to 116°]. Ge has 4 S (2 at 2.22 and 2 at 2.23 Å) [GeS₄ tetrahedron]. S1 has 1 Ge at 2.22 Å, 1 Ga at 2.30 Å (Ge–S–Ga 101°) and 2 Na at 2.90 and 3.36 Å. S2 has 2 Ga at 2.25 and 2.28 Å (107° apart) and 2 Na at 2.81 and 3.53 Å. S3 has 1 Ge at 2.23 Å, 1 Ga at 2.31 Å (Ge–S–Ga 106°) and 2 Na at 2.80 and 2.84 Å. The shortest Ga–Ge distance is 3.48 Å, Ga–Ga 3.64 Å and Na–Ga 3.86 Å.", "Formation energy: −0.825 eV per atom, from bcc Na (space group Im-3m), α-Ga (space group Cmce), Ge (space group Fd-3m) and orthorhombic S₈ (space group Fddd).", "Magnetism: no moments survive from a start with parallel spins.", "Band gap (PBEsol): 2.66 eV, direct, at Γ."]}, "run_times": {"this_calculation": ["PBEsol single point, 2 runs (22 atoms): 18 s (21 k-points, spin-polarised) and 18 s (75 k-points) on 4 vCPUs (AMD EPYC).", "PBEsol relaxation (22 atoms, 21 k-points, 5 steps): 25 s on 4 vCPUs (AMD EPYC).", "PBEsol single point with band energies, 2 runs (22 atoms, 20 k-points): 13 s (bands at 4 k-points) and 25 s (bands at 27 k-points) on 4 vCPUs (AMD EPYC).", "Together these used 6.6 vCPU-minutes."]}}